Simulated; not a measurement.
{"formula": "Pt7Cu", "space_group": "Fm-3m", "property": "lattice thermal conductivity", "of": {"temperature_K": 600}, "method": {"name": "the phonons' Boltzmann equation with three-phonon, four-phonon and isotope scattering but none by electrons, and wave-like tunnelling between branches, on forces from r²SCAN", "program": "The DFT code, phono3py 4.13 and FourPhonon 1.3, with our own scripts for the force constants", "known_error": "In our test on six metals, against the lattice's part in published calculations that have the electrons' scattering, three came within 15% and three were about 2 to 4 times too high, and four carbides and nitrides that we checked for their high values were 4 to 9 times too high."}, "notes": ["The conductivity is a mean over directions, for the perfect lattice as it is at 0 K, whether or not that survives to this temperature.", "The force constants were fitted to the forces in 62 randomly displaced supercells, without the long-range forces of Born charges, which need a gap.", "In r²SCAN the crystal has no gap, or one of under 0.1 eV. Heat that electrons carry, which is most of a good metal's, is left out, and so is their scattering of phonons. In our test, InAs, InSb and black phosphorus, whose calculated gaps are under 0.1 eV, came within 13% of their measured conductivities. Cu, TiC and θ-TaN came within 15% of the lattice's part in published calculations that have that scattering, but W was 4 times as high. Al was about 2 to 3.5 times as high as published even without it.", "The strongest bonds set the cubic forces' share, which says little of a loosely held atom.", "The carriers' medians are weighted by the heat that each mode carries, and that of the free path needn't be the product of the other two. These medians follow whichever modes still carry the heat, so more scattering can raise them.", "Branches are counted from the lowest at each wavevector.", "The phonons' mesh has 1,331 wavevectors, and a listed mode's share of the heat is that of all its equivalent wavevectors together. The modes nearest Γ also stand for the longer waves that the mesh misses, so their shares, and those of the lowest frequencies, depend on the mesh.", "Tunnelling between branches is in the conductivity, and is left out of the shares of the heat and of the medians. Tunnelling isn't calculated again for any figure in grains, with one isotope or without four-phonon scattering.", "The grains' walls are taken to scatter every phonon.", "This cell is nearly made up of copies of a smaller one, whose branches it folds together, so tunnelling's share isn't settled. In our test, on structures that a learned potential relaxed and with its forces, practically pure MgO, Si and AlN in cells of 16 to 64 atoms got 11 to 25% less conductivity than in their own cells, and up to 22% of it counted as tunnelling, against under 1%.", "The heat capacity and the diffusivity too are the vibrations' alone.", "The supercells' electrons are smeared by 0.2 eV, which weakens any anomaly that comes from the Fermi surface.", "Wavevectors q are in the reciprocal axes of the conventional cell.", "The values leave out spin–orbit coupling."], "structure": {"cell": {"a": 7.806}, "sites": [["Pt", "4a", 0, 0, 0], ["Pt", "24d", 0, 0.25, 0.25], ["Cu", "4b", 0.5, 0.5, 0.5]], "relaxed_in": "r²SCAN", "starting_structure": "a measured one from the Crystallography Open Database"}, "values": {"conductivity_W_per_m_K": 2.4, "isotopically_pure_conductivity_W_per_m_K": 2.4, "conductivity_in_100_nm_grains_W_per_m_K": 2.1, "lattice_thermal_diffusivity_mm2_per_s": 0.85, "isochoric_heat_capacity_MJ_per_m3_K": 2.76, "heat_carriers": {"median_free_path_nm": 5.1, "median_speed_km_per_s": 1.7, "median_lifetime_ps": 2.5, "percent_of_heat_capacity_that_carries_half_the_heat": 3.0}, "frequency_below_which_heat_is_carried_cm-1": {"50%": 65, "90%": 141}, "percent_of_heat_by_frequency_cm-1": {"0 to 20": 5, "20 to 40": 22, "40 to 60": 21, "60 to 80": 14, "80 to 100": 9, "100 to 120": 8, "120 to 140": 10, "140 to 160": 6, "over 160": 5}, "percent_of_heat_by_branch": {"1": 16, "2": 14, "3": 30, "4": 3, "5": 1, "6": 5, "7 to 24": 31}, "modes_that_carry_the_most_heat": [{"branch": 3, "at": "q = (2/11, 0, 0)", "equivalent_wavevectors": 6, "frequency_cm-1": 31, "speed_km_per_s": 3.9, "lifetime_ps": 33, "percent_of_heat": 6.4}, {"branch": 3, "at": "q = (1/11, 1/11, 1/11)", "equivalent_wavevectors": 8, "frequency_cm-1": 28, "speed_km_per_s": 4.1, "lifetime_ps": 18, "percent_of_heat": 5.5}, {"branch": 3, "at": "q = (3/11, 1/11, 1/11)", "equivalent_wavevectors": 24, "frequency_cm-1": 51, "speed_km_per_s": 3.8, "lifetime_ps": 8.9, "percent_of_heat": 5.1}, {"branch": 3, "at": "q = (2/11, 2/11, 0)", "equivalent_wavevectors": 12, "frequency_cm-1": 44, "speed_km_per_s": 3.9, "lifetime_ps": 8.9, "percent_of_heat": 2.9}, {"branch": 3, "at": "q = (4/11, 2/11, 0)", "equivalent_wavevectors": 24, "frequency_cm-1": 67, "speed_km_per_s": 3.5, "lifetime_ps": 4.1, "percent_of_heat": 1.8}, {"branch": 3, "at": "q = (3/11, 3/11, 1/11)", "equivalent_wavevectors": 24, "frequency_cm-1": 67, "speed_km_per_s": 3.6, "lifetime_ps": 3.6, "percent_of_heat": 1.7}, {"branch": 2, "at": "q = (1/11, 1/11, 1/11)", "equivalent_wavevectors": 8, "frequency_cm-1": 12, "speed_km_per_s": 1.7, "lifetime_ps": 26, "percent_of_heat": 1.4}, {"branch": 1, "at": "q = (1/11, 1/11, 1/11)", "equivalent_wavevectors": 8, "frequency_cm-1": 12, "speed_km_per_s": 1.7, "lifetime_ps": 26, "percent_of_heat": 1.4}], "heat_capacity_weighted_anharmonic_linewidth_percent_of_frequency": 4.0, "cubic_forces_at_classical_thermal_displacements_percent_of_harmonic": 21, "four_phonon_percent_of_heat_carrying_phonons_scattering": 13, "tunnelling_percent_of_conductivity": null}, "ground_state": {"method": "r²SCAN", "program": "dft", "energy_above_hull_meV_per_atom": 0, "magnetic_order": "none"}, "notes_on_the_results": {"notes": ["The conductivity would be 15% higher without four-phonon scattering, and 1% lower in the relaxation-time approximation.", "Our own correction for the longest sound waves, which phono3py's mesh samples poorly, gives 7% of the conductivity.", "A separate calculation of its harmonic spectrum, by frozen waves, found no imaginary mode at its own wavevectors."]}, "run_times": {"this_property": ["Drawing of randomly displaced supercells: 1 s on 4 vCPUs (AMD EPYC).", "r²SCAN single point, 66 runs: from 22 s (24 atoms, 50 k-points) to 3.1 min (40 atoms, 80 k-points) on 16 vCPUs, summing to 88 min.", "phono3py and FourPhonon, phonon Boltzmann transport with three-phonon scattering and randomly sampled four-phonon processes, after a fit of force constants to given forces (8 atoms, 1,331 three-phonon q-points): 61 s on 16 vCPUs (AMD EPYC).", "Together these used 24 vCPU-hours."]}}